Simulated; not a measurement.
{"formula": "Sr2AlSi", "space_group": "P2_1/m", "property": "relaxed structure and formation energy", "method": {"name": "r²SCAN", "program": "dft", "known_error": "On alloys and other crystals with few anions or none in our tests, it missed measured formation enthalpies by 0.05 eV per atom and volumes by 1.5% on average. Its competing phases and elements may have used any of our builds. Put on one zero, their energies agreed within 0.13 meV per atom in nine of ten, but about one magnetic run in fifty ended in another state."}, "notes": ["A learned potential took the relaxation's first steps, and DFT finished it. No distortion of lower symmetry was looked for, except any that an order of spins or orbitals brings, so the crystal may be unstable against one.", "The hull is built from a list of measured and predicted phases of these elements, in the same method. Most of those were relaxed by a learned potential and then loosely by DFT, which in a few left the potential's cell as it was.", "The states at the Fermi level are averaged over about 0.1 eV.", "A label such as Sr1 counts that element's sites, in the structure's order.", "The formation energy is relative to fcc Sr (ferromagnetic in r²SCAN, unlike the real metal; the moments lower that metal by about 8 meV per Sr atom), fcc Al and diamond Si."], "structure": {"cell": {"a": 6.429, "b": 4.249, "c": 9.37, "beta": 107.19}, "sites": [["Sr", "2e", 0.2043, 0.25, 0.4253], ["Sr", "2e", 0.7176, 0.25, 0.9329], ["Al", "2e", 0.6581, 0.25, 0.2782], ["Si", "2e", 0.1577, 0.25, 0.7823]], "relaxed_in": "r²SCAN", "before_relaxation": {"source": "a calculated one from the Alexandria database", "space_group": "P2_1/m", "cell": {"a": 6.433, "b": 4.255, "c": 9.366, "beta": 107.33}, "sites": [["Sr", "2e", 0.2052, 0.25, 0.4247], ["Sr", "2e", 0.718, 0.25, 0.9332], ["Al", "2e", 0.6574, 0.25, 0.2789], ["Si", "2e", 0.1585, 0.25, 0.7819]]}}, "values": {"formation_energy_eV_per_atom": -0.41, "energy_above_hull_meV_per_atom": 33, "cohesive_energy_eV_per_atom": 3.37, "band_gap_eV": 0.0, "states_at_fermi_level_per_eV_per_atom": 0.55, "unenhanced_sommerfeld_coefficient_mJ_per_K2_per_mol_of_atoms": 1.29, "density_g_per_cm3": 3.13, "volume_Å3_per_atom": 30.56, "magnetic_order": "none", "dimensions_of_bonding": 3, "is_polar": false, "nearest_neighbours_Å": {"Al–Si": 2.58, "Sr–Si": 3.32}, "neighbours": {"Sr1": "3 Si (2 at 3.32 and 1 at 3.45 Å), 4 Al (1 at 3.37, 2 at 3.40 and 1 at 3.58 Å) and 8 Sr at 3.94 to 4.25 Å", "Sr2": "4 Si (2 at 3.32, 1 at 3.46 and 1 at 3.51 Å), 3 Al (1 at 3.37 and 2 at 3.38 Å) and 8 Sr at 4.00 to 4.25 Å", "Al": "2 Si at 2.58 Å (111° apart) and 7 Sr at 3.37 to 3.58 Å", "Si": "2 Al at 2.58 Å (111° apart) and 7 Sr at 3.32 to 3.51 Å"}, "lowest_mixture_of_other_formulas": [{"formula": "Sr3Al2Si2", "space_group": "Immm", "share_of_atoms": 0.51, "formation_energy_eV_per_atom": -0.483, "structure_is_from": "the Materials Project"}, {"formula": "Sr2Si", "space_group": "Pnma", "share_of_atoms": 0.312, "formation_energy_eV_per_atom": -0.463, "structure_is_from": "the Materials Project"}, {"formula": "Sr7Al10", "space_group": "R-3m", "share_of_atoms": 0.177, "formation_energy_eV_per_atom": -0.29, "structure_is_by_analogy": true}], "energy_above_that_mixture_meV_per_atom": 33}, "notes_on_the_results": {"notes": ["Another structure of this formula, one built by analogy with a form of Sr₂GaSi, in space group Amm2, lies 12 meV per atom below the crystal. That structure has a formation energy of −0.423 eV per atom and 30.5 Å³ per atom, and is listed with 4 atoms in its primitive cell. On its own mesh of k-points, that structure's gap is zero in r²SCAN.", "Weak moments appear on a coarse mesh of k-points, but not on the finest."]}, "run_times": {"relaxation_and_ground_state": ["The learned potential PET-MAD, first guess at the structure, which DFT may not use (8 atoms): 12 s on 4 vCPUs (AMD EPYC).", "r²SCAN single point, 5 runs (8 atoms): from 7 s (140 k-points, light settings) to 29 s (140 k-points, spin-polarised, light settings) on 4 vCPUs (AMD EPYC), summing to 84 s.", "r²SCAN single point, 2 runs (8 atoms, 360 k-points, spin-polarised): 33 to 36 s each on 16 vCPUs (Intel Xeon).", "r²SCAN relaxation (8 atoms, 168 k-points, spin-polarised, 5 steps): 14 s on 16 vCPUs (AMD EPYC).", "r²SCAN single point with band energies (8 atoms, 192 k-points, bands at 272 k-points): 9 s on 16 vCPUs (AMD EPYC).", "Together these used 31 vCPU-minutes."]}}